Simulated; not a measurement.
{"formula": "Y6InGe2Se3", "space_group": "C2/m", "property": "plasma frequency and Fermi velocity", "method": {"name": "r²SCAN+rVV10", "program": "The DFT code and BoltzTraP2 26.3.1", "known_error": "In our tests on 28 metals, its plasma frequencies missed the measured ones by 13% in the median and were mostly too high, most of all in the magnets Fe and FeSn, at 1.7 and 2.6 times the measured."}, "notes": ["BoltzTraP2 interpolated the bands from 1453 irreducible k-points. The sums over the Fermi surface are at 300 K, without spin–orbit coupling. The plasma frequency is Drude's, unscreened. All electrons are taken to have one mean free path λ, which isn't calculated. Correlations that make electrons heavier are left out."], "structure": {"cell": {"a": 18.278, "b": 4.102, "c": 8.416, "beta": 105.86}, "sites": [["Y", "4i", 0.1713, 0, 0.571], ["Y", "4i", 0.1706, 0, 0.0907], ["Y", "4i", 0.5006, 0, 0.2628], ["In", "2a", 0, 0, 0], ["Ge", "4i", 0.3355, 0, 0.6727], ["Se", "2c", 0, 0, 0.5], ["Se", "4i", 0.333, 0, 0.1717]], "relaxed_in": "r²SCAN+rVV10", "starting_structure": "a calculated one from the Alexandria database"}, "values": {"plasma_frequency_eV": 2.04, "rms_fermi_velocity_1e5_m_per_s": 3.4, "resistivity_times_mean_free_path_1e-16_ohm_m2": 44.1, "lowest_plasma_frequency_eV": 1.57, "highest_plasma_frequency_eV": 2.24, "resistivity_times_mean_free_path_along_best_axis_1e-16_ohm_m2": 36.2, "resistivity_times_mean_free_path_along_worst_axis_1e-16_ohm_m2": 71.8}, "ground_state": {"method": "r²SCAN+rVV10", "program": "dft", "energy_above_hull_meV_per_atom": 95, "magnetic_order": "none"}, "notes_on_the_results": {"notes": ["The plasma frequency is 2.24 eV along b, 2.22 at 26° from [101] and 1.57 at 15° from [10−1], with a root mean square of 2.04. On their own k-mesh, these sums have 0.35 states per eV and atom at the Fermi level.", "The resistivity times λ is 36.2 × 10⁻¹⁶ Ω m² along b, 37.6 at 26° from [101] and 71.8 at 16° from [10−1], with a harmonic mean of 44.1."]}, "run_times": {"this_property": ["r²SCAN+rVV10 single point with band energies, 7 runs (12 atoms, 160 k-points): from 16 s (bands at 85 k-points) to 99 s (bands at 1,453 k-points) on 16 vCPUs (Intel Xeon), summing to 5.2 min.", "BoltzTraP2, band interpolation and Boltzmann transport, 4 runs (12 atoms, 7 bands): from 3 s (85 irreducible k-points) to 13 s (1,453 irreducible k-points) on 4 vCPUs (AMD EPYC), summing to 23 s.", "Together these used 84 vCPU-minutes."]}}